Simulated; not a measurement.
{"formula": "K2Cu2OsO6", "space_group": "R-3m", "property": "Bader charges", "method": {"name": "r²SCAN+U (U = 3 eV on Cu), with Bader's analysis of the density", "program": "our DFT code", "known_error": "In our tests on over 100 crystals, our DFT code's and VASP's mean charges of an element differed by 0.01 e in the median, and by about 0.3 e at most, in perchlorates, where our DFT code's match a calculation with all the electrons."}, "notes": ["A Bader charge is not an oxidation state: in a salt it's usually smaller, and in an alloy it also counts how the atoms share the space.", "Our own script averages the atoms' charges, and gives any maximum of the density on a bond between two like atoms of a non-metal or metalloid to those atoms.", "The values leave out spin–orbit coupling.", "The remaining notes are on the crystal's structure and ground state.", "The ground state's two gaps alone don't show whether spin–orbit coupling has inverted the bands.", "r²SCAN+U puts Cu's and Ag's filled d levels too high, so such a compound's gap is typically 0.8 to 1.5 eV too narrow, and can close.", "With spin–orbit coupling a gap in r²SCAN+U is usually too narrow, unless the bands are inverted, so it needn't be nearer the real one than the gap without."], "values": {"mean_charges_e": {"K": 0.86, "Cu": 0.85, "Os": 2.85, "O": -1.05}, "mean_basin_volumes_Å3": {"K": 18.1, "Cu": 13.1, "Os": 9.1, "O": 13.7}}, "structure": {"cell": {"a": 5.832, "c": 15.667}, "sites": [["K", "6c", 0, 0, 0.2204], ["Cu", "6c", 0, 0, 0.4133], ["Os", "3a", 0, 0, 0], ["O", "18h", 0.1486, 0.8514, 0.0705]], "relaxed_in": "r²SCAN+U (U = 3 eV on Cu)", "starting_structure": "a calculated one from the Alexandria database"}, "ground_state": {"method": "r²SCAN+U", "program": "our DFT code", "energy_above_hull_meV_per_atom": 93, "magnetic_order": "none"}, "run_times": {"this_property": ["Our DFT code, r²SCAN+U single point with Bader charges (11 atoms, 320 k-points): 41 s on 4 vCPUs (Intel Xeon)."]}}